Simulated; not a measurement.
{"formula": "RhIr2Zn5", "space_group": "I4/mmm", "property": "optical response and colour of a metal", "method": {"name": "r²SCAN", "program": "dft", "known_error": "In our tests on 21 metals, its reflectance near 633 nm missed the measured one by 4 percentage points in the median, but by 19 to 28 in copper, TiN and AuAl₂, and in an earlier test by 38 in VN."}, "notes": ["The spectrum is that of independent particles, without local fields or spin–orbit coupling. The free electrons' damping isn't calculated, but taken as 0.1 eV. The transitions between bands are smeared by 0.1 eV, and their lifetimes, which would smooth peaks and dips, are left out.", "A reflectance is a flat surface's at normal incidence, and the colour is that of its mirror reflection in daylight. They and ε are means over polarisations. The film is free-standing and has that mean ε, and the sunlight is AM1.5G. The sphere is far smaller than the wavelength, and a value for a range is a mean over photon energy.", "The lowest plasmon is taken as the first energy at which ε₁ rises through zero with an ε₂ under 2, or under 5 if that zero is sharp. The strongest peak of energy loss can lie far higher. Over 8 eV ε₁ often grazes zero, so the plasmon can be many eV wide, and another zero could have counted. Its energy hasn't been tested against measurement."], "values": {"unscreened_plasma_energy_of_free_electrons_eV": 4.67, "least_unscreened_plasma_energy_over_polarisations_eV": 3.84, "polarisation_of_plasmon_and_onset": "across c", "lowest_plasmon_eV": 14.12, "interband_onset_eV": null, "reflectance_percent": {"450 nm": 56, "550 nm": 58, "633 nm": 57, "650 nm": 57}, "permittivity_at_633_nm": {"ε1": -2.3, "ε2": 21}, "interband_ε2": {"0.5 eV": 69, "0.75 eV": 61, "1 eV": 43, "1.25 eV": 29, "1.5 eV": 21, "2 eV": 21, "3 eV": 10, "5 eV": 10}, "plasmonic_quality_−ε1/ε2_at_633_nm": 0.11, "colour_CIELAB": {"L*": 81, "a*": -2, "b*": 2, "C*": 3}, "sunlight_absorbed_by_an_opaque_piece_percent": 38, "daylight_through_a_10_nm_film_percent": 22, "width_of_hyperbolic_range_eV": 0.0, "absorption_of_a_small_sphere_in_water_um2_per_um3": {"400 to 700 nm": 18, "700 to 1350 nm": 5.3}, "mean_interband_ε2_from_800_to_2500_nm": 43}, "structure": {"cell": {"a": 5.99, "c": 6.006}, "sites": [["Rh", "2a", 0, 0, 0], ["Ir", "4c", 0, 0.5, 0], ["Zn", "2b", 0, 0, 0.5], ["Zn", "8f", 0.25, 0.25, 0.25]], "relaxed_in": "r²SCAN", "starting_structure": "a calculated one from the Alexandria database"}, "ground_state": {"method": "r²SCAN", "program": "dft", "energy_above_hull_meV_per_atom": 23, "magnetic_order": "none"}, "notes_on_the_results": {"notes": ["The free electrons' plasma energy is 4.67 eV (5.0 across c and 3.8 along c). The plasmon is given for light polarised across c, where the crystal conducts best. That polarisation's ε₁ first rises through zero at 3.84 eV, but with an ε₂ of 6.3 that is too damped to count as a plasmon. The lowest zero that is sharp, or has little loss, is the plasmon at 14.12 eV.", "Up to 8 eV, the mean ε₂ of the transitions between bands has local peaks of 69 at 0.5 eV and 11 at 5.2 eV. For light polarised across c, the ε₂ of the transitions between bands is already over 1 at 0.3 eV, the lowest energy that is looked at, so no onset is given. A clear window, in which it stays under 1 just above the plasmon, is looked for only where the plasmon lies under 5 eV.", "At 633 nm, by axis, ε is −4.8 + 21i across c and 2.9 + 23i along c. Depending on the polarisation, it reflects 59% across c and 54% along c, a contrast of 5 points.", "Between 0.5 and 5 eV, a small sphere of it in water absorbs with its most prominent peak at 3.76 eV, where its cross-section for each volume is 52 μm² per μm³ and ε is −1.0 + 6.3i for the polarisation that absorbs most. The sphere's plasmon needs ε₁ near −3.5 and a small ε₂.", "From 5.88 eV to 6.50 eV, ε₁ is negative for one polarisation and positive for another, and that is the widest of several such stretches. But to count as hyperbolic it has to be larger in size than ε₂ in both, and no such range is 0.05 eV wide. Within that stretch it comes nearest at 6.04 eV, where ε is −0.99 + 7.5i across c and 0.59 + 7.2i along c."]}, "run_times": {"this_property": ["r²SCAN single point with independent-particle optics (8 atoms, 500 k-points, 108 bands, k·p interpolation between the k-points): 67 s on 4 vCPUs (AMD EPYC)."]}}